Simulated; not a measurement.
{"formula": "LiBaBiS3", "space_group": "P2_1/m", "property": "refractive index and optical absorption", "method": {"name": "r²SCAN with spin–orbit coupling, by independent particles, with the shift that would give HSE06's gap without the coupling, and without excitons, local fields or phonons", "program": "dft", "known_error": "In our tests it missed 15 measured gaps of compounds of Tl, Pb or Bi by 0.4 eV on average, mostly too low, and eight refractive indices were 4% too high."}, "notes": ["Each transition is smeared by 0.1 eV, which limits how well an onset is placed.", "The remaining notes are on the crystal's structure and ground state.", "Without spin–orbit coupling, the gap in r²SCAN+rVV10 of a compound of Pb, Bi or Po can be far wider than the real one, as it is in PbTe and Bi₂Te₃.", "With spin–orbit coupling a gap in r²SCAN+rVV10 is usually too narrow, so it needn't be nearer the real one than the gap without."], "caution": "Some of these results are doubtful; see the notes after them.", "structure": {"cell": {"a": 8.588, "b": 4.126, "c": 8.9, "beta": 104.86}, "sites": [["Li", "2e", 0.0877, 0.25, 0.0926], ["Ba", "2e", 0.1946, 0.25, 0.7432], ["Bi", "2e", 0.6718, 0.25, 0.6613], ["S", "2e", 0.1104, 0.25, 0.369], ["S", "2e", 0.5539, 0.25, 0.3286], ["S", "2e", 0.8009, 0.25, 0.9798]], "relaxed_in": "r²SCAN+rVV10", "starting_structure": "a calculated one from the Alexandria database"}, "values": {"refractive_index_at_long_wavelengths": 2.73, "electronic_permittivity": 7.44, "refractive_index_at_589_nm": 3.19, "refractive_index_at_589_nm_by_polarisation": {"at 28° from a": 3.02, "at 43° from c": 3.22, "along b": 3.32}, "birefringence_at_long_wavelengths": 0.143, "birefringence_at_589_nm": 0.298, "abbe_number": null, "onset_of_direct_absorption_at_1_per_μm_eV": 1.96, "onset_above_band_gap_eV": 0.06, "onset_of_direct_absorption_at_10_per_μm_eV": 2.44, "direct_absorption_at_589_nm_per_μm": 2.5, "efficiency_of_an_ideal_solar_cell_0.5_μm_thick_by_direct_absorption_percent": 22.5}, "ground_state": {"method": "r²SCAN+rVV10", "program": "dft", "energy_above_hull_meV_per_atom": 25, "magnetic_order": "none"}, "notes_on_the_results": {"notes": ["Every transition is moved up by 0.34 eV, which without the coupling would make the least direct gap 2.53 eV, as in HSE06. The coupling narrows r²SCAN's least direct gap by 0.61 eV, to 1.58 eV, which the shift makes 1.92 eV. It narrows r²SCAN's band gap by 0.58 eV, and the same change turns the 2.48 eV in HSE06 into 1.90 eV.", "The polarisations' onsets lie close together: their spread, from where one reaches 1 per μm to where all do, is 0.07 eV.", "Up to 9 eV, the mean ε₂, smoothed by 0.1 eV, has peaks of 8.4 at 3.3 eV, 10 at 4.5 eV and 10 at 5.3 eV.", "Light of 589 nm lies above the direct gap, so the index there is the real part of a complex one, which we haven't tested and which can change fast with the wavelength. The mean index rises by 0.1789 from 656 to 486 nm, for an Abbe number of 12.3, which doesn't count, since the crystal absorbs at or near those wavelengths.", "Sunlight (AM1.5G) offers 17.1 mA/cm² above the band gap of 1.90 eV, of which a film 500 nm thick on a mirror, with no reflection at its front, absorbs 15.4. With only the radiative loss of a perfect absorber with that gap, a film's efficiency would be 22.5%.", "Without the coupling, by the same functional and shift, absorption would reach 1 per μm at 2.65 eV, which is 0.17 eV above its band gap of 2.48 eV; the spread between polarisations would be 0.43 eV; the index at 589 nm would be 2.88; a film's efficiency would be 8.9%.", "The remaining notes are on the crystal's structure and ground state.", "The crystal lies 25 meV per atom above another structure of this formula, one built by analogy with a form of LiBaYS₃, in space group Cmcm."]}, "run_times": {"this_property": ["r²SCAN single point, 2 runs (12 atoms): 7 s (36 k-points) and 22 s (144 k-points) on 4 vCPUs (Intel Xeon).", "r²SCAN single point with band energies (12 atoms, 36 k-points, bands at 86 k-points): 15 s on 16 vCPUs (Intel Xeon).", "r²SCAN single point with band energies, 2 runs (12 atoms, 36 k-points): 10 s (bands at 30 k-points) and 28 s (bands at 50 k-points) on 4 vCPUs (Intel Xeon).", "HSE06 single point with band energies (12 atoms, 48 k-points, bands at 7 k-points): 15 s on 16 vCPUs (AMD EPYC).", "r²SCAN+SOC single point with band energies (12 atoms, 36 k-points, with a search for the band edges over many further k-points): 18 s on 16 vCPUs (Intel Xeon).", "r²SCAN+SOC single point with independent-particle optics (12 atoms, 48 k-points, 1,296-point k-mesh for the optics, 224 bands): 12 min on 16 vCPUs (Intel Xeon).", "r²SCAN single point with independent-particle optics (12 atoms, 48 k-points, 1,296-point k-mesh for the optics, 112 bands): 47 s on 16 vCPUs (Intel Xeon).", "r²SCAN single point with independent-particle optics (12 atoms, 60 k-points, 30-point k-mesh for the optics, 112 bands, k·p interpolation between the k-points): 1.8 min on 4 vCPUs (Intel Xeon).", "Together these used 3.7 vCPU-hours."]}}